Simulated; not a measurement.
{"formula": "Ni3Ge", "space_group": "Pmmn", "property": "orbital make-up of the electronic states", "method": {"name": "r²SCAN, with Löwdin's projections of the states", "program": "our DFT code", "known_error": "In our tests on 61 crystals, our DFT code and VASP agreed within 0.05 eV on a centre and 1 point on a share nine times in ten, but another choice of orbitals often changes a share by 10 to 60% of itself, and typically moves a centre by 0.1 eV, or by 0.3 for an early metal's d and 0.7 for a metal's p."}, "notes": ["Our DFT code projects the states on free atoms' orbitals, made orthogonal by Löwdin's method, and our own script averages over energy, so counts and shares are approximate.", "A shell's centre is the mean energy of the middle 80% of its filled states, over all its element's atoms, and its marks are the means around their 10% and 90% points. Its count includes its share of the bonds, so a formally empty shell has one too.", "Energies are from the Fermi level, and states are counted down to −12 eV, or −17 for Ge 4s and Ge 4p. A shell may have gaps between its marks, so its centre is a mean and needn't be a level. Weight in a distant band can pull a mark far out, and the centre too.", "Densities of states are of both spins, and are converged to about 5%, except beside narrow peaks and in dips. Those at the Fermi level are averaged over about 0.1 eV, so beside a steep edge they take in its tail.", "The rest of the states lies in shells that aren't named, such as most elements' outer s, or in no orbital, as between the atoms. Most metals' empty p shells aren't projected on, so their neighbours' counts and shares take in part of that weight."], "values": {"filled_shells": {"Ni 3d": {"electrons_per_atom": 8.9, "centre_eV": -1.99, "lower_mark_eV": -4.0, "upper_mark_eV": -0.5}, "Ge 4s": {"electrons_per_atom": 1.4, "centre_eV": -10.18, "lower_mark_eV": -11.8, "upper_mark_eV": -5.2}, "Ge 4p": {"electrons_per_atom": 3.2, "centre_eV": -4.9, "lower_mark_eV": -7.0, "upper_mark_eV": -2.0}}, "states_at_the_fermi_level_per_eV_per_atom": 0.57, "mean_states_per_eV_per_atom_in_ranges_from_the_fermi_level": {"−1.5 to 0 eV": 1.84, "−0.3 to 0 eV": 0.76, "0 to 0.3 eV": 0.54, "0 to 1.5 eV": 0.44}, "shares_at_the_fermi_level_percent": {"Ni 3d": 82, "Ge 4p": 10, "Ge 4s": 2, "the rest": 6}, "states_at_the_fermi_level_per_eV_per_atom_of_its_element": {"Ni 3d": 0.62, "Ge 4s": 0.04, "Ge 4p": 0.23}}, "structure": {"origin_choice": 2, "cell": {"a": 4.068, "b": 5.075, "c": 4.272}, "sites": [["Ni", "2a", 0.25, 0.25, 0.1814], ["Ni", "4e", 0.25, 0.5009, 0.6804], ["Ge", "2b", 0.25, 0.75, 0.1857]], "relaxed_in": "r²SCAN", "starting_structure": "a calculated one from the Alexandria database"}, "ground_state": {"method": "r²SCAN", "program": "our DFT code", "energy_above_hull_meV_per_atom": 38, "magnetic_order": "none"}, "notes_on_the_results": {"notes": ["Within 1.5 eV of the Fermi level the density of states, per eV and atom and averaged over about 0.1 eV, is highest (2.92) at −1.00 eV. It stays above half of that from −2.48 to −0.68 eV, which reaches beyond those 1.5 eV. Within 1.5 eV of the Fermi level it is lowest (0.32) at the upper end of that range.", "The remaining notes are on the crystal's structure and ground state.", "The crystal lies 38 meV per atom above another structure of this formula, one from the Materials Project in space group Pm-3m."]}, "run_times": {"this_property": ["Our DFT code, r²SCAN single point with density of states (8 atoms, 504 k-points, 3,120-point k-mesh for the density of states): 18 s on 16 vCPUs (AMD EPYC)."]}}